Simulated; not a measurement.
{"formula": "Ca2Rh3PtGe4", "space_group": "P-4m2", "property": "Bader charges", "method": {"name": "r²SCAN, with Bader's analysis of the density", "program": "our DFT code", "known_error": "In our tests on over 100 crystals, our DFT code's and VASP's mean charges of an element differed by 0.01 e in the median, and by about 0.3 e at most, in perchlorates, where our DFT code's match a calculation with all the electrons."}, "notes": ["Sites are numbered by element in the order of the structure's list, and are given only where an element's atoms differ by 0.05 e or more.", "A Bader charge is not an oxidation state: in a salt it's usually smaller, and in an alloy it also counts how the atoms share the space.", "Our own script averages the atoms' charges, and gives any maximum of the density on a bond between two like atoms of a non-metal or metalloid to those atoms.", "Electrons between the atoms, as in an electride, count as an atom's unless the density has a maximum there.", "The values leave out spin–orbit coupling."], "values": {"mean_charges_e": {"Ca": 1.43, "Rh": -0.83, "Pt": -0.94, "Ge": 0.14}, "charges_of_unlike_sites_e": {"Rh1": -0.49, "Rh2": -1.0}, "mean_basin_volumes_Å3": {"Ca": 13.3, "Rh": 21.0, "Pt": 22.6, "Ge": 16.8}}, "structure": {"cell": {"a": 4.173, "c": 10.305}, "sites": [["Ca", "2g", 0, 0.5, 0.2546], ["Rh", "1a", 0, 0, 0], ["Rh", "2g", 0, 0.5, 0.6284], ["Pt", "1b", 0.5, 0.5, 0], ["Ge", "1c", 0.5, 0.5, 0.5], ["Ge", "1d", 0, 0, 0.5], ["Ge", "2g", 0, 0.5, 0.8655]], "relaxed_in": "r²SCAN", "starting_structure": "a calculated one from the Alexandria database"}, "ground_state": {"method": "r²SCAN", "program": "our DFT code", "energy_above_hull_meV_per_atom": 80, "magnetic_order": "none"}, "run_times": {"this_property": ["Our DFT code, r²SCAN single point with Bader charges (10 atoms, 486 k-points): 43 s on 4 vCPUs (Intel Xeon)."]}}